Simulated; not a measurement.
{"formula": "CsBiBeTe3", "space_group": "P2_1/m", "property": "electric field gradients and quadrupole couplings", "method": {"name": "r²SCAN+rVV10", "program": "dft", "known_error": "In our tests on 74 crystals, 83 quadrupole couplings of various elements lay typically 10% from the measured ones, and within 25% four times in five, though small ones can be far off."}, "notes": ["The gradients are for atoms at rest. Vzz is the tensor's principal value of largest size. A coupling is the size of eQVzz/h, for the isotope's tabulated quadrupole moment Q (Stone, IAEA, INDC(NDS)-0833, 2021, and for Bi arXiv:2503.19488). A site's number counts its element's sites in the structure's order. The gradients are calculated with harder PAW data than usual, which can change the gradients at elements other than Bi by about a tenth.", "Spin–orbit coupling is left out, which can move the gradients at and beside Bi and Te. In our tests it moved some heavy elements' by next to nothing, and Bi's in Bi₂Se₃ by over half.", "The remaining notes are on the crystal's structure and ground state.", "Without spin–orbit coupling, the gap in r²SCAN+rVV10 of a compound of Pb, Bi or Po can be far wider than the real one, as it is in PbTe and Bi₂Te₃.", "With spin–orbit coupling a gap in r²SCAN+rVV10 is usually too narrow, so it needn't be nearer the real one than the gap without."], "caution": "Some of these results are doubtful; see the notes after them.", "values": {"sites": {"Cs": {"Vzz_1e21_V_per_m2": -5.17, "asymmetry": 1.0, "isotope": "133Cs", "quadrupole_coupling_size_MHz": 0.429, "highest_NQR_line_MHz": 0.082}, "Bi": {"Vzz_1e21_V_per_m2": 4.02, "asymmetry": 0.36, "Vzz_axis": "at 73° to its shortest bond (to Te)", "isotope": "209Bi", "quadrupole_coupling_size_MHz": 41.0, "highest_NQR_line_MHz": 6.76}, "Be": {"Vzz_1e21_V_per_m2": -0.158, "asymmetry": 0.45, "isotope": "9Be", "quadrupole_coupling_size_MHz": 0.202, "highest_NQR_line_MHz": 0.104}, "Te1": {"Vzz_1e21_V_per_m2": -14.0, "asymmetry": 0.43}, "Te2": {"Vzz_1e21_V_per_m2": 17.3, "asymmetry": 0.29}, "Te3": {"Vzz_1e21_V_per_m2": -7.74, "asymmetry": 0.55}}}, "structure": {"cell": {"a": 10.343, "b": 4.316, "c": 10.627, "beta": 110.9}, "sites": [["Cs", "2e", 0.2456, 0.25, 0.2058], ["Bi", "2e", 0.129, 0.25, 0.6675], ["Be", "2e", 0.6049, 0.25, 0.0755], ["Te", "2e", 0.4644, 0.25, 0.8299], ["Te", "2e", 0.8216, 0.25, 0.5257], ["Te", "2e", 0.8539, 0.25, 0.1174]], "relaxed_in": "r²SCAN+rVV10", "starting_structure": "a calculated one from the Alexandria database"}, "ground_state": {"method": "r²SCAN+rVV10", "program": "dft", "energy_above_hull_meV_per_atom": 41, "magnetic_order": "none"}, "notes_on_the_results": {"notes": ["By Löwdin's projections, Bi's p orbital along the axis of Vzz holds 0.83 electrons, and the two across it 0.83 each on average. These counts move charge from anions to cations, so they compare only between sites with like neighbours, and to about 0.03 electron. In our tests an imbalance of under 0.2 electron followed the gradient poorly.", "Where the asymmetry is near 1, Vzz's sign and axis say little."]}, "run_times": {"this_property": ["r²SCAN+rVV10 single point with electric field gradients (12 atoms, 100 k-points, 800 eV cutoff): 85 s on 16 vCPUs (Intel Xeon).", "r²SCAN+rVV10 single point (12 atoms, 100 k-points): 24 s on 16 vCPUs (Intel Xeon).", "Together these used 29 vCPU-minutes."]}}